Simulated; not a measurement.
{"material": "amorphous Zr₀.₆Hf₀.₄O₁.₂₂N₀.₅₂ on GaN", "family": "amorphous insulators on GaN and silicon carbide", "design": {"channel": "GaN", "host": "Zr", "guest": "Hf", "share": 0.4, "nitrogen": 0.3}, "what": "one periodic stack of amorphous Zr₀.₆Hf₀.₄O₁.₂₂N₀.₅₂ and GaN(0001), with two interfaces", "formula": "Ga120Hf16Zr24H18N144O53", "method": "Quenched from the melt with the learned potential PET-MAD, and partly relaxed in r²SCAN with the channel's inner planes held. The barriers use this stack's line-up, HSE06 edges for the channel, and dielectric-dependent PBE0 edges for the vibrating glass. The channel is two mirrored halves, whose backs are capped with hydrogen and face each other across a gap.", "check_against_measurements": {"summary": "Barriers for holes were compared with 18 photoemission values from three groups, mostly of simple oxides on GaN. A change of insulator within one group's values was 0.63 eV off, against 1.03 eV for predicting no change, but among the metal oxides alone it was hardly better than predicting no change. Barriers for electrons failed the same check (1.6 eV off, no better than no change), and oxynitrides, the interface's own dipole and the other properties are unchecked.", "properties": {"barrier for holes": {"bar": "missed, with an error in a change of 0.63 eV, where 0.5 was allowed and predicting no change gives 1.03", "least_change_taken_as_resolved": "0.65 eV"}}, "failed": {"barrier for electrons": "an error in a change of 1.63 eV, against a bar of 0.50 and 1.60 for predicting no change"}}, "known_limit": "Against 12 measured cases on GaN and SiC, ten of this method's conduction edges were within about 0.8 eV, as often high as low. MgO's was about 3 eV too low, and that of an oxide of Al and Ti 1.5 eV too high. So a change in the barrier for electrons between insulators was no better than predicting none.", "caveats": ["By our own rule, a cell is partly crystallised if its cations' strongest Bragg peak is over half a perfect crystal's. Glassy ones have 0.15 to 0.4 of it, and some lie between.", "The hybrid's gaps of these glasses can miss those of real films by about 2 eV either way. Silica's is 9.9 eV against a measured 8.9 (Afanas'ev and Stesmans, 2000), and MgO's barriers on GaN are 2.3 eV for holes and 0.1 for electrons, against a measured 1.2 and 2.8 (Supardan and colleagues, 2019)."], "against_photoemission": "This very pair wasn't compared. In the check's ZrO₂ on GaN, the insulator's conduction edge over the channel's valence edge is 0.32 eV below one group's measured value, and the barrier for holes is 0.75 eV above one group's measured value. Nitrogen moves the valence edge, and this design may miss by another amount.", "quench_ps": 13.8, "partly_crystallised": false, "strongest_bragg_peak_of_the_cations": 0.441, "barriers_ev": {"electrons": 0.38, "holes": 0.411}, "r2scan_gap_at_one_k_point_ev": 2.39, "largest_force_left_ev_angstrom": 0.062, "structure_from_learned_potential": {"lattice_angstrom": [[9.567, 5.524, 0.0], [-9.567, 5.524, 0.0], [0.0, 0.0, 44.547]], "sites_fractional": [["Ga", 0.9975, 0.494, 0.6296], ["Ga", 0.1684, 0.8331, 0.6308], ["Ga", 0.998, 0.9958, 0.6305], ["Ga", 0.1665, 0.3322, 0.6299], ["Ga", 0.3301, 0.6633, 0.6292], ["Ga", 0.332, 0.1648, 0.6319], ["Ga", 0.5024, 0.5018, 0.627], ["Ga", 0.6628, 0.8319, 0.6288], ["Ga", 0.4991, 0.9981, 0.6322], ["Ga", 0.6657, 0.3348, 0.6294], ["Ga", 0.8397, 0.6672, 0.6278], ["Ga", 0.8354, 0.1634, 0.6315], ["N", 0.1624, 0.6641, 0.6152], ["N", 0.3347, 1.0, 0.6162], ["N", 0.1643, 0.1623, 0.6161], ["N", 0.3337, 0.4989, 0.6147], ["N", 0.4976, 0.8331, 0.615], ["N", 0.4984, 0.3308, 0.6152], ["N", 0.6714, 0.6693, 0.6153], ["N", 0.8327, 0.9983, 0.6161], ["N", 0.6685, 0.1661, 0.6175], ["N", 0.833, 0.4972, 0.6149], ["N", 0.0036, 0.8345, 0.615], ["N", 0.9978, 0.3282, 0.6155], ["Ga", 0.166, 0.6667, 0.5716], ["Ga", 0.3337, 0.0001, 0.5723], ["Ga", 0.1666, 0.1659, 0.5722], ["Ga", 0.3329, 0.5, 0.5712], ["Ga", 0.4993, 0.8338, 0.5716], ["Ga", 0.4993, 0.3319, 0.5714], ["Ga", 0.6675, 0.6675, 0.5711], ["Ga", 0.8338, 0.0004, 0.5718], ["Ga", 0.6669, 0.1661, 0.5725], ["Ga", 0.8336, 0.4993, 0.5712], ["Ga", 0.0014, 0.8342, 0.5714], ["Ga", 0.9996, 0.3325, 0.5717], ["N", 0.0, 0.5, 0.5572], ["N", 0.1667, 0.8333, 0.5572], ["N", 0.0, 0.0, 0.5572], ["N", 0.1667, 0.3333, 0.5572], ["N", 0.3333, 0.6667, 0.5572], ["N", 0.3333, 0.1667, 0.5572], ["N", 0.5, 0.5, 0.5572], ["N", 0.6667, 0.8333, 0.5572], ["N", 0.5, 0.0, 0.5572], ["N", 0.6667, 0.3333, 0.5572], ["N", 0.8333, 0.6667, 0.5572], ["N", 0.8333, 0.1667, 0.5572], ["Ga", 0.0, 0.5, 0.5132], ["Ga", 0.1667, 0.8333, 0.5132], ["Ga", 0.0, 0.0, 0.5132], ["Ga", 0.1667, 0.3333, 0.5132], ["Ga", 0.3333, 0.6667, 0.5132], ["Ga", 0.3333, 0.1667, 0.5132], ["Ga", 0.5, 0.5, 0.5132], ["Ga", 0.6667, 0.8333, 0.5132], ["Ga", 0.5, 0.0, 0.5132], ["Ga", 0.6667, 0.3333, 0.5132], ["Ga", 0.8333, 0.6667, 0.5132], ["Ga", 0.8333, 0.1667, 0.5132], ["N", 0.1667, 0.6667, 0.4989], ["N", 0.3333, 1.0, 0.4989], ["N", 0.1667, 0.1667, 0.4989], ["N", 0.3333, 0.5, 0.4989], ["N", 0.5, 0.8333, 0.4989], ["N", 0.5, 0.3333, 0.4989], ["N", 0.6667, 0.6667, 0.4989], ["N", 0.8333, 1.0, 0.4989], ["N", 0.6667, 0.1667, 0.4989], ["N", 0.8333, 0.5, 0.4989], ["N", 0.0, 0.8333, 0.4989], ["N", 1.0, 0.3333, 0.4989], ["Ga", 0.1667, 0.6667, 0.4549], ["Ga", 0.3333, 1.0, 0.4549], ["Ga", 0.1667, 0.1667, 0.4549], ["Ga", 0.3333, 0.5, 0.4549], ["Ga", 0.5, 0.8333, 0.4549], ["Ga", 0.5, 0.3333, 0.4549], ["Ga", 0.6667, 0.6667, 0.4549], ["Ga", 0.8333, 1.0, 0.4549], ["Ga", 0.6667, 0.1667, 0.4549], ["Ga", 0.8333, 0.5, 0.4549], ["Ga", 0.0, 0.8333, 0.4549], ["Ga", 1.0, 0.3333, 0.4549], ["N", 0.0, 0.5, 0.4406], ["N", 0.1667, 0.8333, 0.4406], ["N", 0.0, 0.0, 0.4406], ["N", 0.1667, 0.3333, 0.4406], ["N", 0.3333, 0.6667, 0.4406], ["N", 0.3333, 0.1667, 0.4406], ["N", 0.5, 0.5, 0.4406], ["N", 0.6667, 0.8333, 0.4406], ["N", 0.5, 0.0, 0.4406], ["N", 0.6667, 0.3333, 0.4406], ["N", 0.8333, 0.6667, 0.4406], ["N", 0.8333, 0.1667, 0.4406], ["Ga", 0.0, 0.5, 0.3966], ["Ga", 0.1667, 0.8333, 0.3966], ["Ga", 0.0, 0.0, 0.3966], ["Ga", 0.1667, 0.3333, 0.3966], ["Ga", 0.3333, 0.6667, 0.3966], ["Ga", 0.3333, 0.1667, 0.3966], ["Ga", 0.5, 0.5, 0.3966], ["Ga", 0.6667, 0.8333, 0.3966], ["Ga", 0.5, 0.0, 0.3966], ["Ga", 0.6667, 0.3333, 0.3966], ["Ga", 0.8333, 0.6667, 0.3966], ["Ga", 0.8333, 0.1667, 0.3966], ["N", 0.1667, 0.6667, 0.3823], ["N", 0.3333, 1.0, 0.3823], ["N", 0.1667, 0.1667, 0.3823], ["N", 0.3333, 0.5, 0.3823], ["N", 0.5, 0.8333, 0.3823], ["N", 0.5, 0.3333, 0.3823], ["N", 0.6667, 0.6667, 0.3823], ["N", 0.8333, 1.0, 0.3823], ["N", 0.6667, 0.1667, 0.3823], ["N", 0.8333, 0.5, 0.3823], ["N", 0.0, 0.8333, 0.3823], ["N", 1.0, 0.3333, 0.3823], ["H", 0.3333, 1.0, 0.3594], ["H", 0.1667, 0.1667, 0.3594], ["H", 0.3333, 0.5, 0.3594], ["H", 0.5, 0.8333, 0.3594], ["H", 0.6667, 0.6667, 0.3594], ["H", 0.6667, 0.1667, 0.3594], ["H", 0.8333, 0.5, 0.3594], ["H", 0.0, 0.8333, 0.3594], ["H", 1.0, 0.3333, 0.3594], ["Ga", 0.0058, 0.504, 1.0], ["Ga", 0.1705, 0.8391, 0.0003], ["Ga", 0.0062, 0.007, 0.001], ["Ga", 0.175, 0.339, 0.0011], ["Ga", 0.3401, 0.6772, 0.0016], ["Ga", 0.3392, 0.1761, 0.9984], ["Ga", 0.5064, 0.5057, 0.9993], ["Ga", 0.6703, 0.8376, 0.9991], ["Ga", 0.5057, 0.0057, 0.9993], ["Ga", 0.6711, 0.3391, 0.9978], ["Ga", 0.8398, 0.6735, 0.999], ["Ga", 0.8363, 0.17, 0.0011], ["N", 0.169, 0.6714, 0.0144], ["N", 0.338, 0.0061, 0.0134], ["N", 0.1737, 0.1723, 0.0149], ["N", 0.3414, 0.509, 0.0138], ["N", 0.5069, 0.8418, 0.0152], ["N", 0.5063, 0.3397, 0.0139], ["N", 0.6722, 0.6714, 0.014], ["N", 0.8365, 0.0037, 0.0141], ["N", 0.6703, 0.1727, 0.014], ["N", 0.8384, 0.5045, 0.0133], ["N", 0.0046, 0.8379, 0.0147], ["N", 0.0044, 0.3373, 0.0143], ["Ga", 0.1666, 0.6673, 0.0584], ["Ga", 0.3342, 0.0011, 0.0578], ["Ga", 0.168, 0.1671, 0.0584], ["Ga", 0.335, 0.5012, 0.0582], ["Ga", 0.5016, 0.835, 0.0585], ["Ga", 0.501, 0.3341, 0.0578], ["Ga", 0.6675, 0.6672, 0.0579], ["Ga", 0.8335, 0.0, 0.0582], ["Ga", 0.667, 0.1677, 0.058], ["Ga", 0.8337, 0.5005, 0.0576], ["Ga", 0.0003, 0.8334, 0.0583], ["Ga", 0.0005, 0.3339, 0.0583], ["N", 0.0, 0.5, 0.0727], ["N", 0.1667, 0.8333, 0.0727], ["N", 0.0, 0.0, 0.0727], ["N", 0.1667, 0.3333, 0.0727], ["N", 0.3333, 0.6667, 0.0727], ["N", 0.3333, 0.1667, 0.0727], ["N", 0.5, 0.5, 0.0727], ["N", 0.6667, 0.8333, 0.0727], ["N", 0.5, 0.0, 0.0727], ["N", 0.6667, 0.3333, 0.0727], ["N", 0.8333, 0.6667, 0.0727], ["N", 0.8333, 0.1667, 0.0727], ["Ga", 0.0, 0.5, 0.1166], ["Ga", 0.1667, 0.8333, 0.1166], ["Ga", 0.0, 0.0, 0.1166], ["Ga", 0.1667, 0.3333, 0.1166], ["Ga", 0.3333, 0.6667, 0.1166], ["Ga", 0.3333, 0.1667, 0.1166], ["Ga", 0.5, 0.5, 0.1166], ["Ga", 0.6667, 0.8333, 0.1166], ["Ga", 0.5, 0.0, 0.1166], ["Ga", 0.6667, 0.3333, 0.1166], ["Ga", 0.8333, 0.6667, 0.1166], ["Ga", 0.8333, 0.1667, 0.1166], ["N", 0.1667, 0.6667, 0.131], ["N", 0.3333, 1.0, 0.131], ["N", 0.1667, 0.1667, 0.131], ["N", 0.3333, 0.5, 0.131], ["N", 0.5, 0.8333, 0.131], ["N", 0.5, 0.3333, 0.131], ["N", 0.6667, 0.6667, 0.131], ["N", 0.8333, 1.0, 0.131], ["N", 0.6667, 0.1667, 0.131], ["N", 0.8333, 0.5, 0.131], ["N", 0.0, 0.8333, 0.131], ["N", 1.0, 0.3333, 0.131], ["Ga", 0.1667, 0.6667, 0.1749], ["Ga", 0.3333, 1.0, 0.1749], ["Ga", 0.1667, 0.1667, 0.1749], ["Ga", 0.3333, 0.5, 0.1749], ["Ga", 0.5, 0.8333, 0.1749], ["Ga", 0.5, 0.3333, 0.1749], ["Ga", 0.6667, 0.6667, 0.1749], ["Ga", 0.8333, 1.0, 0.1749], ["Ga", 0.6667, 0.1667, 0.1749], ["Ga", 0.8333, 0.5, 0.1749], ["Ga", 0.0, 0.8333, 0.1749], ["Ga", 1.0, 0.3333, 0.1749], ["N", 0.0, 0.5, 0.1893], ["N", 0.1667, 0.8333, 0.1893], ["N", 0.0, 0.0, 0.1893], ["N", 0.1667, 0.3333, 0.1893], ["N", 0.3333, 0.6667, 0.1893], ["N", 0.3333, 0.1667, 0.1893], ["N", 0.5, 0.5, 0.1893], ["N", 0.6667, 0.8333, 0.1893], ["N", 0.5, 0.0, 0.1893], ["N", 0.6667, 0.3333, 0.1893], ["N", 0.8333, 0.6667, 0.1893], ["N", 0.8333, 0.1667, 0.1893], ["Ga", 0.0, 0.5, 0.2332], ["Ga", 0.1667, 0.8333, 0.2332], ["Ga", 0.0, 0.0, 0.2332], ["Ga", 0.1667, 0.3333, 0.2332], ["Ga", 0.3333, 0.6667, 0.2332], ["Ga", 0.3333, 0.1667, 0.2332], ["Ga", 0.5, 0.5, 0.2332], ["Ga", 0.6667, 0.8333, 0.2332], ["Ga", 0.5, 0.0, 0.2332], ["Ga", 0.6667, 0.3333, 0.2332], ["Ga", 0.8333, 0.6667, 0.2332], ["Ga", 0.8333, 0.1667, 0.2332], ["N", 0.1667, 0.6667, 0.2476], ["N", 0.3333, 1.0, 0.2476], ["N", 0.1667, 0.1667, 0.2476], ["N", 0.3333, 0.5, 0.2476], ["N", 0.5, 0.8333, 0.2476], ["N", 0.5, 0.3333, 0.2476], ["N", 0.6667, 0.6667, 0.2476], ["N", 0.8333, 1.0, 0.2476], ["N", 0.6667, 0.1667, 0.2476], ["N", 0.8333, 0.5, 0.2476], ["N", 0.0, 0.8333, 0.2476], ["N", 1.0, 0.3333, 0.2476], ["H", 0.3333, 1.0, 0.2705], ["H", 0.1667, 0.1667, 0.2705], ["H", 0.3333, 0.5, 0.2705], ["H", 0.5, 0.8333, 0.2705], ["H", 0.6667, 0.6667, 0.2705], ["H", 0.6667, 0.1667, 0.2705], ["H", 0.8333, 0.5, 0.2705], ["H", 0.0, 0.8333, 0.2705], ["H", 1.0, 0.3333, 0.2705], ["N", 0.1626, 0.8348, 0.6743], ["Zr", 0.8047, 0.9513, 0.7017], ["N", 0.8665, 0.1942, 0.8462], ["O", 0.5606, 0.1946, 0.7865], ["O", 0.5643, 0.5112, 0.7778], ["O", 0.839, 0.8351, 0.9033], ["O", 0.3667, 0.6886, 0.9068], ["O", 0.6765, 0.3534, 0.6722], ["N", 0.3358, 0.1735, 0.6751], ["N", 0.5057, 0.0081, 0.6756], ["O", 0.948, 0.336, 0.7906], ["N", 0.5136, 0.0141, 0.9554], ["O", 0.018, 0.1003, 0.7864], ["Hf", 0.022, 0.3022, 0.9353], ["O", 0.8605, 0.3386, 0.9084], ["Zr", 0.9478, 0.8919, 0.8104], ["O", 0.7616, 0.8221, 0.7864], ["O", 0.9674, 0.7402, 0.7844], ["Zr", 0.7471, 0.248, 0.8132], ["O", 0.6472, 0.8407, 0.6707], ["O", 0.5252, 0.5076, 0.9564], ["Zr", 0.1865, 0.6636, 0.9293], ["O", 0.0257, 0.0597, 0.8454], ["O", 0.1746, 0.8482, 0.9567], ["Zr", 0.9996, 0.8257, 0.6996], ["Zr", 0.5362, 0.0066, 0.7606], ["Hf", 0.6895, 0.5393, 0.6953], ["O", 0.2924, 0.9668, 0.8473], ["O", 0.8576, 0.6577, 0.6696], ["N", 0.0291, 0.6869, 0.9079], ["O", 0.3597, 0.2418, 0.7754], ["Hf", 0.1252, 0.8038, 0.8702], ["Hf", 0.1784, 0.1875, 0.8755], ["O", 0.3312, 0.8291, 0.7258], ["Hf", 0.1574, 0.1322, 0.7541], ["O", 0.0229, 0.5074, 0.9567], ["O", 0.5138, 0.4255, 0.7228], ["Zr", 0.6211, 0.6893, 0.7544], ["O", 0.7904, 0.437, 0.7855], ["Hf", 0.1482, 0.6464, 0.6916], ["N", 0.9459, 0.7474, 0.8439], ["Zr", 0.4201, 0.4343, 0.814], ["O", 0.7548, 0.4587, 0.7293], ["Hf", 0.6772, 0.6783, 0.9334], ["O", 0.3542, 0.3499, 0.8976], ["N", 0.1619, 0.3613, 0.8552], ["Zr", 0.3688, 0.1044, 0.8108], ["Zr", 0.5057, 0.3489, 0.9281], ["N", 0.3632, 0.1958, 0.9559], ["Zr", 0.0532, 0.2609, 0.8142], ["O", 0.5576, 0.1593, 0.8408], ["Zr", 0.9909, 0.3924, 0.8694], ["O", 0.4527, 0.6455, 0.7262], ["O", 0.0136, 0.0038, 0.9602], ["Zr", 0.8456, 0.0341, 0.8744], ["O", 0.5675, 0.656, 0.8937], ["O", 0.6446, 0.9521, 0.727], ["O", 0.1165, 0.4933, 0.7264], ["O", 0.5086, 0.1655, 0.906], ["Hf", 0.3398, 0.0187, 0.699], ["O", 0.606, 0.5233, 0.8378], ["O", 0.1608, 0.9999, 0.8994], ["O", 0.9562, 0.9514, 0.6721], ["Zr", 0.3456, 0.524, 0.8839], ["Hf", 0.6823, 0.1845, 0.9323], ["N", 0.162, 0.972, 0.73], ["Hf", 0.5139, 0.8466, 0.9332], ["O", 0.9795, 0.0995, 0.7244], ["N", 0.682, 0.3451, 0.9543], ["N", 0.1702, 0.3323, 0.6718], ["O", 0.1394, 0.4747, 0.9065], ["Zr", 0.0328, 0.2915, 0.7042], ["N", 0.6476, 0.8195, 0.9569], ["Zr", 0.3404, 0.0238, 0.936], ["O", 0.0267, 0.6756, 0.7274], ["Hf", 0.8511, 0.5221, 0.9302], ["O", 0.3273, 0.242, 0.8355], ["N", 0.7001, 0.5194, 0.9042], ["N", 0.6815, 0.0471, 0.7933], ["N", 0.3206, 0.6718, 0.671], ["Zr", 0.0017, 0.8699, 0.9314], ["Hf", 0.4754, 0.8117, 0.6958], ["Zr", 0.3458, 0.3486, 0.6919], ["O", 0.222, 0.3201, 0.7312], ["O", 0.8562, 0.4295, 0.8429], ["Hf", 0.9685, 0.5987, 0.8162], ["O", 0.5213, 0.5049, 0.6689], ["Hf", 0.1611, 0.8253, 0.7633], ["O", 0.8366, 0.1496, 0.676], ["Zr", 0.2829, 0.5604, 0.7565], ["O", 0.321, 0.8784, 0.9014], ["N", 0.1434, 0.6328, 0.7819], ["Zr", 0.9295, 0.4684, 0.7505], ["Zr", 0.4777, 0.0018, 0.869], ["O", 0.4683, 0.852, 0.8407], ["O", 0.0018, 0.4799, 0.6713], ["N", 0.7711, 0.7504, 0.7185], ["Zr", 0.7308, 0.654, 0.867], ["O", 0.8521, 0.2886, 0.7263], ["N", 0.4682, 0.7317, 0.7825], ["Zr", 0.6769, 0.1985, 0.6964], ["O", 0.8385, 0.183, 0.9584], ["O", 0.7589, 0.858, 0.8446], ["Hf", 0.6243, 0.8637, 0.8119], ["O", 0.1602, 0.9845, 0.7925], ["O", 0.3404, 0.7204, 0.9612], ["Hf", 0.5787, 0.3455, 0.7566], ["O", 0.176, 0.3427, 0.9604], ["N", 0.8493, 0.6816, 0.9559], ["O", 0.4088, 0.5876, 0.8411], ["N", 0.2486, 0.4418, 0.7937], ["O", 0.3545, 0.9311, 0.7844], ["N", 0.1333, 0.6376, 0.8476], ["Zr", 0.2952, 0.664, 0.8188], ["N", 0.0091, 0.1712, 0.9008], ["O", 0.6447, 0.0038, 0.8984], ["N", 0.5241, 0.1525, 0.7286]]}, "structure_after_r2scan": {"lattice_angstrom": [[9.567, 5.524, 0.0], [-9.567, 5.524, 0.0], [0.0, 0.0, 44.547]], "sites_fractional": [["Ga", 0.9968, 0.4932, 0.6289], ["Ga", 0.1674, 0.8317, 0.6315], ["Ga", 0.9966, 0.994, 0.6309], ["Ga", 0.1667, 0.3316, 0.6299], ["Ga", 0.3294, 0.6626, 0.6297], ["Ga", 0.3317, 0.1645, 0.6321], ["Ga", 0.503, 0.5008, 0.6273], ["Ga", 0.6621, 0.8308, 0.6291], ["Ga", 0.4985, 0.9972, 0.6324], ["Ga", 0.6655, 0.3331, 0.6293], ["Ga", 0.839, 0.6661, 0.6281], ["Ga", 0.8355, 0.1625, 0.6316], ["N", 0.1623, 0.6636, 0.6152], ["N", 0.3337, 0.9991, 0.6166], ["N", 0.1635, 0.1609, 0.6163], ["N", 0.3346, 0.4988, 0.6149], ["N", 0.4971, 0.8319, 0.6152], ["N", 0.4983, 0.33, 0.6152], ["N", 0.6712, 0.6686, 0.6154], ["N", 0.8319, 0.997, 0.6162], ["N", 0.6686, 0.1651, 0.6174], ["N", 0.8322, 0.4965, 0.6147], ["N", 0.003, 0.8334, 0.6153], ["N", 0.9978, 0.3274, 0.6154], ["Ga", 0.1662, 0.6669, 0.5717], ["Ga", 0.3335, 1.0, 0.5726], ["Ga", 0.1665, 0.1656, 0.5723], ["Ga", 0.333, 0.5001, 0.5714], ["Ga", 0.4992, 0.8336, 0.5718], ["Ga", 0.4992, 0.3319, 0.5715], ["Ga", 0.6676, 0.6675, 0.5713], ["Ga", 0.8337, 0.0002, 0.572], ["Ga", 0.6669, 0.1659, 0.5725], ["Ga", 0.8333, 0.4993, 0.5712], ["Ga", 0.0014, 0.8341, 0.5716], ["Ga", 0.9996, 0.3322, 0.5717], ["N", 0.0, 0.5, 0.5572], ["N", 0.1667, 0.8333, 0.5572], ["N", 0.0, 0.0, 0.5572], ["N", 0.1667, 0.3333, 0.5572], ["N", 0.3333, 0.6667, 0.5572], ["N", 0.3333, 0.1667, 0.5572], ["N", 0.5, 0.5, 0.5572], ["N", 0.6667, 0.8333, 0.5572], ["N", 0.5, 0.0, 0.5572], ["N", 0.6667, 0.3333, 0.5572], ["N", 0.8333, 0.6667, 0.5572], ["N", 0.8333, 0.1667, 0.5572], ["Ga", 0.0, 0.5, 0.5132], ["Ga", 0.1667, 0.8333, 0.5132], ["Ga", 0.0, 0.0, 0.5132], ["Ga", 0.1667, 0.3333, 0.5132], ["Ga", 0.3333, 0.6667, 0.5132], ["Ga", 0.3333, 0.1667, 0.5132], ["Ga", 0.5, 0.5, 0.5132], ["Ga", 0.6667, 0.8333, 0.5132], ["Ga", 0.5, 0.0, 0.5132], ["Ga", 0.6667, 0.3333, 0.5132], ["Ga", 0.8333, 0.6667, 0.5132], ["Ga", 0.8333, 0.1667, 0.5132], ["N", 0.1667, 0.6667, 0.4989], ["N", 0.3333, 1.0, 0.4989], ["N", 0.1667, 0.1667, 0.4989], ["N", 0.3333, 0.5, 0.4989], ["N", 0.5, 0.8333, 0.4989], ["N", 0.5, 0.3333, 0.4989], ["N", 0.6667, 0.6667, 0.4989], ["N", 0.8333, 1.0, 0.4989], ["N", 0.6667, 0.1667, 0.4989], ["N", 0.8333, 0.5, 0.4989], ["N", 0.0, 0.8333, 0.4989], ["N", 1.0, 0.3333, 0.4989], ["Ga", 0.1667, 0.6667, 0.4549], ["Ga", 0.3333, 1.0, 0.4549], ["Ga", 0.1667, 0.1667, 0.4549], ["Ga", 0.3333, 0.5, 0.4549], ["Ga", 0.5, 0.8333, 0.4549], ["Ga", 0.5, 0.3333, 0.4549], ["Ga", 0.6667, 0.6667, 0.4549], ["Ga", 0.8333, 1.0, 0.4549], ["Ga", 0.6667, 0.1667, 0.4549], ["Ga", 0.8333, 0.5, 0.4549], ["Ga", 0.0, 0.8333, 0.4549], ["Ga", 1.0, 0.3333, 0.4549], ["N", 0.0, 0.5, 0.4406], ["N", 0.1667, 0.8333, 0.4406], ["N", 0.0, 0.0, 0.4406], ["N", 0.1667, 0.3333, 0.4406], ["N", 0.3333, 0.6667, 0.4406], ["N", 0.3333, 0.1667, 0.4406], ["N", 0.5, 0.5, 0.4406], ["N", 0.6667, 0.8333, 0.4406], ["N", 0.5, 0.0, 0.4406], ["N", 0.6667, 0.3333, 0.4406], ["N", 0.8333, 0.6667, 0.4406], ["N", 0.8333, 0.1667, 0.4406], ["Ga", 0.0, 0.5, 0.3966], ["Ga", 0.1667, 0.8333, 0.3966], ["Ga", 0.0, 0.0, 0.3966], ["Ga", 0.1667, 0.3333, 0.3966], ["Ga", 0.3333, 0.6667, 0.3966], ["Ga", 0.3333, 0.1667, 0.3966], ["Ga", 0.5, 0.5, 0.3966], ["Ga", 0.6667, 0.8333, 0.3966], ["Ga", 0.5, 0.0, 0.3966], ["Ga", 0.6667, 0.3333, 0.3966], ["Ga", 0.8333, 0.6667, 0.3966], ["Ga", 0.8333, 0.1667, 0.3966], ["N", 0.1667, 0.6667, 0.3823], ["N", 0.3333, 1.0, 0.3823], ["N", 0.1667, 0.1667, 0.3823], ["N", 0.3333, 0.5, 0.3823], ["N", 0.5, 0.8333, 0.3823], ["N", 0.5, 0.3333, 0.3823], ["N", 0.6667, 0.6667, 0.3823], ["N", 0.8333, 1.0, 0.3823], ["N", 0.6667, 0.1667, 0.3823], ["N", 0.8333, 0.5, 0.3823], ["N", 0.0, 0.8333, 0.3823], ["N", 1.0, 0.3333, 0.3823], ["H", 0.3333, 1.0, 0.3594], ["H", 0.1667, 0.1667, 0.3594], ["H", 0.3333, 0.5, 0.3594], ["H", 0.5, 0.8333, 0.3594], ["H", 0.6667, 0.6667, 0.3594], ["H", 0.6667, 0.1667, 0.3594], ["H", 0.8333, 0.5, 0.3594], ["H", 0.0, 0.8333, 0.3594], ["H", 1.0, 0.3333, 0.3594], ["Ga", 0.0017, 0.5005, 0.9997], ["Ga", 0.1655, 0.8358, 0.0008], ["Ga", 0.0016, 0.0043, 0.001], ["Ga", 0.1704, 0.3356, 0.0012], ["Ga", 0.3347, 0.6739, 0.001], ["Ga", 0.335, 0.1726, 0.9984], ["Ga", 0.5016, 0.5019, 0.9994], ["Ga", 0.6649, 0.8344, 0.9988], ["Ga", 0.5009, 0.0016, 0.9992], ["Ga", 0.6666, 0.3362, 0.9977], ["Ga", 0.8352, 0.6702, 0.9989], ["Ga", 0.8321, 0.1669, 0.0017], ["N", 0.1647, 0.6682, 0.0144], ["N", 0.334, 0.0029, 0.0136], ["N", 0.1696, 0.1694, 0.0149], ["N", 0.3369, 0.5062, 0.0136], ["N", 0.5015, 0.8376, 0.015], ["N", 0.5021, 0.3369, 0.014], ["N", 0.6677, 0.6684, 0.0139], ["N", 0.8319, 0.0003, 0.0143], ["N", 0.666, 0.1697, 0.0141], ["N", 0.8351, 0.5017, 0.0132], ["N", 0.0001, 0.8354, 0.0147], ["N", 0.0007, 0.3347, 0.0145], ["Ga", 0.1661, 0.6668, 0.0583], ["Ga", 0.3338, 0.0008, 0.0577], ["Ga", 0.1676, 0.1668, 0.0584], ["Ga", 0.3346, 0.5011, 0.058], ["Ga", 0.5008, 0.8345, 0.0583], ["Ga", 0.5005, 0.3337, 0.0578], ["Ga", 0.6669, 0.6669, 0.0577], ["Ga", 0.8327, 0.9994, 0.0582], ["Ga", 0.6659, 0.1672, 0.0579], ["Ga", 0.8332, 0.5001, 0.0575], ["Ga", 0.9996, 0.8331, 0.0583], ["Ga", 0.0001, 0.3338, 0.0584], ["N", 0.0, 0.5, 0.0727], ["N", 0.1667, 0.8333, 0.0727], ["N", 0.0, 0.0, 0.0727], ["N", 0.1667, 0.3333, 0.0727], ["N", 0.3333, 0.6667, 0.0727], ["N", 0.3333, 0.1667, 0.0727], ["N", 0.5, 0.5, 0.0727], ["N", 0.6667, 0.8333, 0.0727], ["N", 0.5, 0.0, 0.0727], ["N", 0.6667, 0.3333, 0.0727], ["N", 0.8333, 0.6667, 0.0727], ["N", 0.8333, 0.1667, 0.0727], ["Ga", 0.0, 0.5, 0.1166], ["Ga", 0.1667, 0.8333, 0.1166], ["Ga", 0.0, 0.0, 0.1166], ["Ga", 0.1667, 0.3333, 0.1166], ["Ga", 0.3333, 0.6667, 0.1166], ["Ga", 0.3333, 0.1667, 0.1166], ["Ga", 0.5, 0.5, 0.1166], ["Ga", 0.6667, 0.8333, 0.1166], ["Ga", 0.5, 0.0, 0.1166], ["Ga", 0.6667, 0.3333, 0.1166], ["Ga", 0.8333, 0.6667, 0.1166], ["Ga", 0.8333, 0.1667, 0.1166], ["N", 0.1667, 0.6667, 0.131], ["N", 0.3333, 1.0, 0.131], ["N", 0.1667, 0.1667, 0.131], ["N", 0.3333, 0.5, 0.131], ["N", 0.5, 0.8333, 0.131], ["N", 0.5, 0.3333, 0.131], ["N", 0.6667, 0.6667, 0.131], ["N", 0.8333, 1.0, 0.131], ["N", 0.6667, 0.1667, 0.131], ["N", 0.8333, 0.5, 0.131], ["N", 0.0, 0.8333, 0.131], ["N", 1.0, 0.3333, 0.131], ["Ga", 0.1667, 0.6667, 0.1749], ["Ga", 0.3333, 1.0, 0.1749], ["Ga", 0.1667, 0.1667, 0.1749], ["Ga", 0.3333, 0.5, 0.1749], ["Ga", 0.5, 0.8333, 0.1749], ["Ga", 0.5, 0.3333, 0.1749], ["Ga", 0.6667, 0.6667, 0.1749], ["Ga", 0.8333, 1.0, 0.1749], ["Ga", 0.6667, 0.1667, 0.1749], ["Ga", 0.8333, 0.5, 0.1749], ["Ga", 0.0, 0.8333, 0.1749], ["Ga", 1.0, 0.3333, 0.1749], ["N", 0.0, 0.5, 0.1893], ["N", 0.1667, 0.8333, 0.1893], ["N", 0.0, 0.0, 0.1893], ["N", 0.1667, 0.3333, 0.1893], ["N", 0.3333, 0.6667, 0.1893], ["N", 0.3333, 0.1667, 0.1893], ["N", 0.5, 0.5, 0.1893], ["N", 0.6667, 0.8333, 0.1893], ["N", 0.5, 0.0, 0.1893], ["N", 0.6667, 0.3333, 0.1893], ["N", 0.8333, 0.6667, 0.1893], ["N", 0.8333, 0.1667, 0.1893], ["Ga", 0.0, 0.5, 0.2332], ["Ga", 0.1667, 0.8333, 0.2332], ["Ga", 0.0, 0.0, 0.2332], ["Ga", 0.1667, 0.3333, 0.2332], ["Ga", 0.3333, 0.6667, 0.2332], ["Ga", 0.3333, 0.1667, 0.2332], ["Ga", 0.5, 0.5, 0.2332], ["Ga", 0.6667, 0.8333, 0.2332], ["Ga", 0.5, 0.0, 0.2332], ["Ga", 0.6667, 0.3333, 0.2332], ["Ga", 0.8333, 0.6667, 0.2332], ["Ga", 0.8333, 0.1667, 0.2332], ["N", 0.1667, 0.6667, 0.2476], ["N", 0.3333, 1.0, 0.2476], ["N", 0.1667, 0.1667, 0.2476], ["N", 0.3333, 0.5, 0.2476], ["N", 0.5, 0.8333, 0.2476], ["N", 0.5, 0.3333, 0.2476], ["N", 0.6667, 0.6667, 0.2476], ["N", 0.8333, 1.0, 0.2476], ["N", 0.6667, 0.1667, 0.2476], ["N", 0.8333, 0.5, 0.2476], ["N", 0.0, 0.8333, 0.2476], ["N", 1.0, 0.3333, 0.2476], ["H", 0.3333, 1.0, 0.2705], ["H", 0.1667, 0.1667, 0.2705], ["H", 0.3333, 0.5, 0.2705], ["H", 0.5, 0.8333, 0.2705], ["H", 0.6667, 0.6667, 0.2705], ["H", 0.6667, 0.1667, 0.2705], ["H", 0.8333, 0.5, 0.2705], ["H", 0.0, 0.8333, 0.2705], ["H", 1.0, 0.3333, 0.2705], ["N", 0.1617, 0.8307, 0.675], ["Zr", 0.7995, 0.9426, 0.7026], ["N", 0.8406, 0.1608, 0.8453], ["O", 0.5471, 0.1767, 0.7861], ["O", 0.5541, 0.4952, 0.7813], ["O", 0.8298, 0.827, 0.9033], ["O", 0.3511, 0.6772, 0.9052], ["O", 0.6759, 0.3474, 0.6718], ["N", 0.3378, 0.1746, 0.6752], ["N", 0.5025, 0.0042, 0.6756], ["O", 0.9355, 0.3263, 0.7889], ["N", 0.5033, 0.004, 0.9556], ["O", 0.0036, 0.0775, 0.7869], ["Hf", 0.0127, 0.2931, 0.9355], ["O", 0.8473, 0.3264, 0.9091], ["Zr", 0.9376, 0.8751, 0.8102], ["O", 0.7531, 0.8035, 0.7853], ["O", 0.9628, 0.7255, 0.7851], ["Zr", 0.7319, 0.2298, 0.8123], ["O", 0.6425, 0.8354, 0.6709], ["O", 0.5153, 0.4994, 0.9567], ["Zr", 0.1743, 0.6489, 0.9277], ["O", 0.0148, 0.0314, 0.8475], ["O", 0.1635, 0.8457, 0.9578], ["Zr", 0.9997, 0.8244, 0.6999], ["Zr", 0.5234, 0.9955, 0.7593], ["Hf", 0.6911, 0.5347, 0.6954], ["O", 0.2902, 0.9564, 0.8479], ["O", 0.857, 0.6553, 0.6696], ["N", 0.0214, 0.6812, 0.9082], ["O", 0.3543, 0.2245, 0.7739], ["Hf", 0.11, 0.8027, 0.8707], ["Hf", 0.1643, 0.1791, 0.8743], ["O", 0.338, 0.8353, 0.7278], ["Hf", 0.1526, 0.1248, 0.755], ["O", 0.0147, 0.4981, 0.9565], ["O", 0.5201, 0.4424, 0.7253], ["Zr", 0.6062, 0.6633, 0.7535], ["O", 0.7718, 0.4176, 0.7849], ["Hf", 0.1424, 0.6368, 0.6921], ["N", 0.928, 0.7272, 0.8444], ["Zr", 0.3975, 0.4265, 0.8139], ["O", 0.7501, 0.4474, 0.7291], ["Hf", 0.665, 0.6713, 0.9342], ["O", 0.3406, 0.3426, 0.897], ["N", 0.146, 0.3403, 0.8526], ["Zr", 0.3603, 0.097, 0.8112], ["Zr", 0.4904, 0.3396, 0.9276], ["N", 0.3548, 0.1888, 0.956], ["Zr", 0.0423, 0.2498, 0.8104], ["O", 0.5507, 0.1613, 0.8409], ["Zr", 0.9681, 0.3482, 0.8697], ["O", 0.4426, 0.6417, 0.7273], ["O", 0.0015, 0.0007, 0.9602], ["Zr", 0.8286, 0.0099, 0.8752], ["O", 0.5573, 0.6568, 0.895], ["O", 0.6422, 0.9551, 0.7257], ["O", 0.1147, 0.486, 0.7265], ["O", 0.5015, 0.1615, 0.9065], ["Hf", 0.3392, 0.0184, 0.6989], ["O", 0.5633, 0.5136, 0.8432], ["O", 0.1532, 0.9905, 0.9008], ["O", 0.9542, 0.9482, 0.6724], ["Zr", 0.3375, 0.5201, 0.8814], ["Hf", 0.6738, 0.1769, 0.9337], ["N", 0.16, 0.9662, 0.7307], ["Hf", 0.5002, 0.8358, 0.9322], ["O", 0.9726, 0.0901, 0.7251], ["N", 0.6735, 0.3395, 0.9546], ["N", 0.1722, 0.3316, 0.6717], ["O", 0.1265, 0.4592, 0.9052], ["Zr", 0.0325, 0.2824, 0.7046], ["N", 0.6359, 0.8132, 0.9568], ["Zr", 0.3287, 0.0135, 0.9365], ["O", 0.0251, 0.6704, 0.728], ["Hf", 0.8397, 0.5144, 0.93], ["O", 0.3147, 0.2307, 0.8345], ["N", 0.6879, 0.5122, 0.9047], ["N", 0.6756, 0.0372, 0.7901], ["N", 0.3168, 0.6683, 0.6714], ["Zr", 0.9919, 0.8639, 0.9325], ["Hf", 0.4727, 0.8073, 0.6962], ["Zr", 0.3462, 0.3492, 0.6923], ["O", 0.2164, 0.3012, 0.7289], ["O", 0.8578, 0.4114, 0.8423], ["Hf", 0.9663, 0.588, 0.8182], ["O", 0.5243, 0.502, 0.669], ["Hf", 0.1544, 0.8159, 0.7636], ["O", 0.8374, 0.1475, 0.6754], ["Zr", 0.2723, 0.5551, 0.7599], ["O", 0.3216, 0.8758, 0.9027], ["N", 0.1425, 0.6248, 0.7827], ["Zr", 0.9217, 0.4561, 0.751], ["Zr", 0.4776, 0.0089, 0.8706], ["O", 0.4907, 0.8706, 0.8415], ["O", 0.9987, 0.4796, 0.6705], ["N", 0.7657, 0.7428, 0.7186], ["Zr", 0.7168, 0.6433, 0.8678], ["O", 0.8533, 0.283, 0.7257], ["N", 0.4615, 0.7163, 0.7844], ["Zr", 0.6765, 0.1939, 0.6964], ["O", 0.8308, 0.177, 0.9592], ["O", 0.75, 0.8401, 0.8439], ["Hf", 0.6289, 0.8587, 0.8102], ["O", 0.1544, 0.9717, 0.7929], ["O", 0.3278, 0.7099, 0.9604], ["Hf", 0.5742, 0.3373, 0.7577], ["O", 0.1663, 0.3341, 0.9605], ["N", 0.84, 0.6753, 0.9559], ["O", 0.3674, 0.5848, 0.8385], ["N", 0.2246, 0.3925, 0.7878], ["O", 0.3465, 0.9081, 0.7883], ["N", 0.1348, 0.6536, 0.8468], ["Zr", 0.3064, 0.7225, 0.8195], ["N", 0.9926, 0.1651, 0.8993], ["O", 0.636, 0.9972, 0.8995], ["N", 0.5219, 0.1494, 0.7283]]}, "definitions": "The barrier for holes is the channel's valence edge less the insulator's, and that for electrons is the insulator's conduction edge less the channel's. By our own rule, the glass's valence edge passes over one filled level for every 20 anions, which in oxides usually puts it 0.2 to 0.7 eV under the highest, and with nitrogen can put it further. Its conduction edge passes over up to as many empty levels that are spread over fewer than ten atoms.", "run_times": ["r²SCAN and HSE06 on the channel's crystal (4 atoms): 11 s on 16 vCPUs (Intel Xeon).", "melt, quench and vibrations of the glass with PET-MAD, 6 runs (104 atoms): 1,977 to 2,547 s each on 4 vCPUs (AMD EPYC).", "r²SCAN relaxation of the glass in the DFT code, 6 runs (104 atoms): 116 to 1,051 s each on 16 vCPUs (AMD EPYC, Intel Xeon).", "levels of the glass in the DFT code, once with HSE06 and twice with dielectric-dependent PBE0, 6 runs (104 atoms): 361 to 613 s each on 16 vCPUs (AMD EPYC, Intel Xeon).", "melt and quench of the insulator on the channel with PET-MAD, 10 runs (285 atoms): 1,681 to 1,999 s each on 16 vCPUs (AMD EPYC).", "r²SCAN relaxation of the stack in the DFT code, 10 runs (375 atoms): 446 to 1,885 s each on 16 vCPUs (AMD EPYC, Intel Xeon)."]}